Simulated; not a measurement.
{"formula": "C6H4CuN5", "space_group": "P-1", "property": "point defect", "of": {"defect": "N vacancy", "site": ["N", "2i", 0.2382, 0.6358, 0.9742]}, "method": {"name": "r²SCAN+rVV10 supercell at one k-point, searched from several starting structures in PBEsol, corrected for its size, and set against HSE06's band edges", "program": "VASP 6.6.1, with our DFT code for the band edges and the permittivity, and pydefect 0.10.1 for the correction", "known_error": "Seven anion vacancies' levels were 0.6 eV from measured ones on average; formation energies were 0.5 eV off for Schottky and Frenkel pairs, nearly all in halides, and a like calculation of neutral oxygen vacancies was 0.8 eV off."}, "notes": ["The remaining notes are on the crystal's structure and ground state.", "The gap in r²SCAN+rVV10 is typically 20 to 30% too narrow, by our tests."], "caution": "Some of these results are doubtful; see the notes after them.", "structure": {"cell": {"a": 5.751, "b": 7.613, "c": 7.973, "alpha": 69.9, "beta": 76.37, "gamma": 84.86}, "sites": [["Cu", "2i", 0.2261, 0.3663, 0.1181], ["C", "2i", 0.0476, 0.0711, 0.6925], ["C", "2i", 0.1393, 0.6389, 0.5525], ["C", "2i", 0.1613, 0.9103, 0.806], ["C", "2i", 0.1756, 0.1623, 0.515], ["C", "2i", 0.1838, 0.8676, 0.2534], ["C", "2i", 0.2767, 0.7186, 0.3782], ["N", "2i", 0.0575, 0.7464, 0.9158], ["N", "2i", 0.0844, 0.302, 0.3933], ["N", "2i", 0.2382, 0.6358, 0.9742], ["N", "2i", 0.3962, 0.9031, 0.796], ["N", "2i", 0.4408, 0.7314, 0.9016], ["H", "2i", 0.2063, 0.5242, 0.6554], ["H", "2i", 0.2895, 0.9358, 0.1178], ["H", "2i", 0.3541, 0.1151, 0.4669], ["H", "2i", 0.4556, 0.6665, 0.3396]], "relaxed_in": "r²SCAN+rVV10", "starting_structure": "a measured one from the Crystallography Open Database"}, "values": {"stable_charges": null, "transition_levels": null, "formation_energy_with_fermi_level_at_valence_band_top_eV": null, "formation_energy_with_fermi_level_in_mid_gap_eV": null}, "ground_state": {"method": "r²SCAN+rVV10", "program": "our DFT code", "energy_above_hull_meV_per_atom": 272, "magnetic_order": "none"}, "notes_on_the_results": {"notes": ["Charges from +3 to −1 were calculated, in a supercell of 128 atoms whose images lie 10.0 Å apart. There, at one mean-value k-point, away from Γ, VASP relaxed 17 defect structures with PBEsol, and then, with r²SCAN+rVV10, the best at each charge that the defect held. A relaxation stops, often at its first step in the second functional, once it is predicted to gain under 4 meV more in the first or 8 meV in the second, and that gain is counted. One that runs out of steps may have up to 50 meV left. The size correction (after Kumagai and Oba) uses a static permittivity of 3.0 to 5.0 by axis. Of three sites it is on the one that is lowest at a charge of +1, by 1.04 and 3.37 eV in PBEsol. Its other charges were started only there, and on another site its levels may differ. Of the five sites that N has, only three were calculated.", "The band edges are HSE06's, by our DFT code, 3.1 eV apart. Aligned by the mean electrostatic potential, HSE06's valence-band top lies 0.75 eV below r²SCAN+rVV10's, and its conduction-band bottom 0.40 eV above r²SCAN+rVV10's, whose gap is 1.90 eV with the supercell's settings. Unless it is said below, a deep level stays put while those edges move, so its depth changes by that edge's shift.", "The defect's levels aren't settled, since at a charge of +3, +2, +1 and 0 a run didn't finish or didn't settle.", "The study goes on without counting those runs of the defect, so none of the numbers below is settled. That leaves no calculated state at a charge of +3, +2 and 0, though one there may be stable. It may lie far lower, so any formation energy below may be far too high, and any charge beyond those that were calculated is a guess. As the Fermi level rises through the gap, the defect's charge goes from +1 to −1. (+1/−1) isn't settled: at a charge of 0, a state that holds its electron may be missing. Whatever that state's energy, the charges +1 and −1 cross 2.29 eV above the valence-band top and 0.76 eV below the conduction-band bottom, so the donor level is at least that deep. The charge of −1 may not be stable at all, since the state at a charge of 0 may lie lower.", "At a charge of +1, one C atom nearby moves 1.4 Å, and then has 1 N at 1.17 Å and 1 C at 1.41 Å, while 3 other C atoms move 0.9 to 1.0 Å. At a charge of −1, one N atom nearby moves 1.4 Å, into the empty site (so that the vacancy is then on that atom's site), and then has 2 N at 1.38 Å, while one other N atom moves 1.1 Å towards the site.", "Formation energy, not settled: 1.54 eV with the Fermi level in mid-gap (0.02 eV at the valence-band top and 1.55 eV at the conduction-band bottom), with a chemical potential, counted from the element at 0 K, of 0.00 eV for N, in equilibrium with elemental C and solid C₃H₆N₆. By these energies the crystal can't form from H₂ and N₂ at 1000 K and 1 bar (−0.71 eV for H and −1.03 eV for N), so, of the growths that its competing phases allow, the one that needs the least of those gases is taken, whether or not it is the best. These energies put the crystal 269 meV per atom above its competing phases of other formulas, so it is taken as level with them, which narrows the chemical potentials' range or fixes them.", "At a charge of +3, +2, +1 and 0 at least one starting structure didn't settle, or rearranged the whole cell, and is left out.", "These further numbers aren't settled. With a calculated band mass of 4.1 free-electron masses, a hydrogen-like model would bind the electron at a charge of 0 by roughly 3.5 eV, though it doesn't hold for so tight an orbit.", "At a charge of −1 the vacancy has moved from the site that is named to a neighbouring one, which may be of another kind. Only the nearest neighbours are listed, so longer bonds may be left out.", "The remaining notes are on the crystal's structure and ground state.", "Its volume ends 6% smaller than in the measured structure from which it began. The calculation leaves out thermal and zero-point expansion."]}, "run_times": {"this_property": ["Our DFT code, r²SCAN single point, 2 runs (32 atoms): 7 s (36 k-points) and 13 s (140 k-points) on 16 vCPUs (AMD EPYC).", "Our DFT code, r²SCAN single point with band energies, 3 runs (32 atoms, 36 k-points): from 9 s (bands at 30 k-points) to 22 s (bands at 146 k-points) on 16 vCPUs (AMD EPYC), summing to 42 s.", "Our DFT code, HSE06 single point with band energies (32 atoms, 36 k-points, bands at 2 k-points): 2.6 min on 16 vCPUs (AMD EPYC).", "Our DFT code, r²SCAN single point with band energies (32 atoms, 60 k-points, bands at 4 k-points): 10 s on 16 vCPUs (AMD EPYC).", "Our DFT code, r²SCAN DFPT Γ-point phonons, permittivity and Born charges with their ground state (32 atoms, 48 k-points, further k-points of its own for the field's response): 94 s on 16 vCPUs (AMD EPYC).", "pydefect, finite-size charge corrections, 10 runs: 3 to 4 s each on 4 vCPUs, summing to 33 s.", "Its runs, timed or not, include those on the perfect crystal, and any on an element, but not those behind its hull of competing phases."]}}